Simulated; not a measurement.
{"formula": "YZrRu2", "space_group": "P4/mmm", "property": "plasma frequency and Fermi velocity", "method": {"name": "r²SCAN", "program": "The DFT code and BoltzTraP2 26.3.1", "known_error": "In our tests on 28 metals, its plasma frequencies missed the measured ones by 13% in the median and were mostly too high, most of all in the magnets Fe and FeSn, at 1.7 and 2.6 times the measured."}, "notes": ["BoltzTraP2 interpolated the bands from 270 irreducible k-points. The sums over the Fermi surface are at 300 K, without spin–orbit coupling. The plasma frequency is Drude's, unscreened. All electrons are taken to have one mean free path λ, which isn't calculated. Correlations that make electrons heavier are left out."], "values": {"plasma_frequency_eV": 6.03, "rms_fermi_velocity_1e5_m_per_s": 8.22, "resistivity_times_mean_free_path_1e-16_ohm_m2": 11.3, "lowest_plasma_frequency_eV": 5.9, "highest_plasma_frequency_eV": 6.28, "resistivity_times_mean_free_path_along_best_axis_1e-16_ohm_m2": 10.4, "resistivity_times_mean_free_path_along_worst_axis_1e-16_ohm_m2": 11.8}, "structure": {"cell": {"a": 4.703, "c": 3.311}, "sites": [["Y", "1a", 0, 0, 0], ["Zr", "1c", 0.5, 0.5, 0], ["Ru", "2e", 0, 0.5, 0.5]], "relaxed_in": "r²SCAN", "starting_structure": "a calculated one from the Open Quantum Materials Database"}, "ground_state": {"method": "r²SCAN", "program": "dft", "energy_above_hull_meV_per_atom": 47, "magnetic_order": "none"}, "notes_on_the_results": {"notes": ["The plasma frequency is 5.90 eV in the ab plane and 6.28 along c, with a root mean square of 6.03. On their own k-mesh, these sums have 0.38 states per eV and atom at the Fermi level.", "The resistivity times λ is 11.8 × 10⁻¹⁶ Ω m² in the ab plane and 10.4 along c, with a harmonic mean of 11.3.", "The remaining notes are on the crystal's structure and ground state.", "The crystal lies 47 meV per atom above another structure of this formula, one from OQMD in space group P4/mmm too but with its atoms arranged differently."]}, "run_times": {"this_property": ["r²SCAN single point with band energies, 3 runs (4 atoms, 588 k-points): from 9 s (bands at 110 k-points) to 15 s (bands at 320 k-points) on 4 vCPUs (Intel Xeon), summing to 37 s.", "BoltzTraP2, band interpolation and Boltzmann transport, 2 runs (4 atoms, 5 bands): 10 s (110 irreducible k-points) and 10 s (270 irreducible k-points) on 4 vCPUs (Intel Xeon).", "Together these used 3.8 vCPU-minutes."]}}